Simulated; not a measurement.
{"material": "amorphous In₇₉Ga₂₁ oxide", "family": "amorphous oxide semiconductors", "design": {"base": "In", "second": "Ga", "second_percent": 21, "third": null, "third_percent": 0, "fourth": null, "fourth_percent": 0}, "nominal_atomic_percent": {"Ga": 8.4, "In": 31.6, "O": 60.0}, "method": "The learned potential PET-MAD-S 1.6 cooled 6 melts of about 100 atoms (starting temperature 3300 to 4000 K) at 73 to 89 K/ps, with its pressure corrected to DFT's, to 45% of their starting temperature, and then to 300 K in a few ps. r²SCAN+rVV10 then relaxed each glass's atoms and volume at 0 K. Springs kept the hot anions from pairing. So fast a quench leaves more disorder than a real glass has, and the composition may really crystallise or unmix. VASP then calculated the cells in r²SCAN+rVV10 at one k-point, without spin. A cell counts as relaxed if no force is over 0.15 eV/Å. A learned potential proposes how the ions follow a strain or a field, and directions in which it slides are pinned. That can leave one cell's modulus a fifth too high. The moduli are Voigt's averages, an upper bound. Neighbours are counted within 1.32 times the cation's usual distance to its three nearest anions, and their means are over the cations. The mean bond length averages each kind of bond's median. The formation energy is from the elements' crystals and molecules, whose runs had their own cutoff and k-meshes, with no correction. The electrons' responses are plain r²SCAN's. The spectrum is of independent electrons on a finer mesh, with the empty bands raised by HSE06's shift. Tauc's line is fitted where α is 30,000 to 200,000 per cm, and no gap is given where it ends well below the cells' lowest transitions. The index is at 633 nm, from ε∞ in a finite field, with that spectrum's dispersion.", "check_against_measurements": {"summary": "Against measurements on dense films and bulk glasses of oxides and oxynitrides, this method's mean error, and its root-mean-square error in a change, were: density 1% low and 5% (45 cases); Young's modulus 18% low and 21% (29 cases); index 1% high and 3% (34 cases); dielectric constant κ 3% low and 37% (76 cases); Tauc gap 13% low and 23% (31 cases, and 1 with no value). Over amorphous materials of all sorts, they were 1% high and 2% for 50 bond lengths, and 1% high and 13% for 53 coordination numbers. No formation energy or thermal conductivity was compared.", "properties": {"density": {"bar": "met", "least_change_taken_as_resolved": "12%"}, "Young's modulus": {"bar": "missed, with an error in a change of 21% (23% among films), against a bar of 11% and 64% for predicting no change", "least_change_taken_as_resolved": "26%"}, "refractive index": {"bar": "missed, with an error in a change of 4.1% among films, against a bar of 3.5% and 19% for predicting no change", "least_change_taken_as_resolved": "7%"}, "dielectric constant κ": {"bar": "missed, with an error in a change of 37% (45% among films), against a bar of 15% and 90% for predicting no change", "least_change_taken_as_resolved": "57%"}, "mean bond length": {"bar": "missed, with an error in a change of 2.7% among films, against a bar of 2% and 22% for predicting no change", "least_change_taken_as_resolved": "4%"}, "mean coordination number": {"bar": "missed, with an error in a change of 13% (15% among films), against a bar of 10% and 69% for predicting no change", "least_change_taken_as_resolved": "17%"}}}, "density_g_per_cm3": {"mean": 6.68, "standard_error": 0.024, "cells": 6}, "youngs_modulus_gpa": {"mean": 109.003, "standard_error": 1.876, "cells": 6}, "static_dielectric_constant": {"mean": 16.217, "standard_error": 1.046, "cells": 4}, "mean_coordination": {"mean": 5.488, "standard_error": 0.027, "cells": 6}, "mean_bond_length_angstrom": {"mean": 2.119, "standard_error": 0.001, "cells": 6}, "formation_energy_ev_per_atom": {"mean": -1.834, "standard_error": 0.003, "cells": 6}, "reuss_lower_bound_on_youngs_modulus_gpa": 97.111, "neighbours": {"Ga": {"O": {"number": 4.7, "median_distance_angstrom": 1.919}}, "In": {"O": {"number": 5.695, "median_distance_angstrom": 2.163}}, "O": {"Ga": {"number": 0.653, "median_distance_angstrom": 1.919}, "In": {"number": 3.006, "median_distance_angstrom": 2.163}}}, "run_times": ["melt and quench on the learned potential PET-MAD-S 1.6, 4 runs (100 atoms): 2,100 to 4,160 s each on 16 vCPUs (AMD EPYC, Intel Xeon).", "r²SCAN+rVV10 relaxation in VASP, 6 runs (100 atoms): 2,645 to 6,999 s each on 16 vCPUs (AMD EPYC, Intel Xeon).", "r²SCAN response to a field in VASP, 4 runs (100 atoms): 1,971 to 5,122 s each on 16 vCPUs (AMD EPYC).", "r²SCAN+rVV10 force constants in VASP, 4 runs (100 atoms): 1,336 to 2,499 s each on 16 vCPUs (AMD EPYC).", "r²SCAN+rVV10 elastic constants in VASP, 6 runs (100 atoms): 1,823 to 3,270 s each on 16 vCPUs (AMD EPYC, Intel Xeon).", "HSE06 levels in VASP, 4 runs (100 atoms): 212 to 392 s each on 16 vCPUs (AMD EPYC, Intel Xeon).", "r²SCAN optical spectrum in VASP, 4 runs (100 atoms): 1,193 to 2,923 s each on 16 vCPUs (AMD EPYC, Intel Xeon).", "melt and quench on the learned potential PET-MAD-S 1.6 (with VASP's single points, to correct its pressure), 2 runs (100 atoms): 2,698 to 4,990 s each on 16 vCPUs (AMD EPYC)."]}